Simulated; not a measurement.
{"formula": "LaBi2Cu2O4S2", "space_group": "I4/mmm", "property": "electric field gradients and quadrupole couplings", "method": {"name": "r²SCAN+rVV10", "program": "dft", "known_error": "In our tests on 74 crystals, 83 quadrupole couplings of various elements lay typically 10% from the measured ones, and within 25% four times in five, though small ones can be far off."}, "notes": ["The gradients are for atoms at rest. Vzz is the tensor's principal value of largest size. A coupling is the size of eQVzz/h, for the isotope's tabulated quadrupole moment Q (Stone, IAEA, INDC(NDS)-0833, 2021, and for Bi arXiv:2503.19488). The gradients are calculated with harder PAW data than usual, which can change the gradients at elements other than Bi by about a tenth.", "Spin–orbit coupling is left out, which can move the gradients at and beside Bi. In our tests it moved some heavy elements' by next to nothing, and Bi's in Bi₂Se₃ by over half.", "The remaining notes are on the crystal's structure and ground state.", "r²SCAN binds monovalent Cu in oxides too weakly against divalent Cu and the metal, by about 0.1 eV for each Cu atom in our test against measurement. So it makes Cu₂O unstable against CuO and Cu, though the real one is stable."], "caution": "Some of these results are doubtful; see the notes after them.", "structure": {"cell": {"a": 3.917, "c": 23.704}, "sites": [["La", "2a", 0, 0, 0], ["Bi", "4e", 0, 0, 0.3901], ["Cu", "4d", 0, 0.5, 0.25], ["O", "8g", 0, 0.5, 0.0643], ["S", "4e", 0, 0, 0.1959]], "relaxed_in": "r²SCAN+rVV10", "starting_structure": "a calculated one from the Alexandria database"}, "values": {"sites": {"La": {"Vzz_1e21_V_per_m2": -14.6, "asymmetry": 0.0, "isotope": "139La", "quadrupole_coupling_size_MHz": 72.7, "highest_NQR_line_MHz": 15.6}, "Bi": {"Vzz_1e21_V_per_m2": -19.7, "asymmetry": 0.0, "Vzz_axis": "along c", "isotope": "209Bi", "quadrupole_coupling_size_MHz": 201, "highest_NQR_line_MHz": 33.5}, "Cu": {"Vzz_1e21_V_per_m2": 2.54, "asymmetry": 0.0, "isotope": "63Cu", "quadrupole_coupling_size_MHz": 13.5, "highest_NQR_line_MHz": 6.77}, "O": {"Vzz_1e21_V_per_m2": 7.59, "asymmetry": 0.97, "isotope": "17O", "quadrupole_coupling_size_MHz": 4.7, "highest_NQR_line_MHz": 1.25}, "S": {"Vzz_1e21_V_per_m2": -3.57, "asymmetry": 0.0, "isotope": "33S", "quadrupole_coupling_size_MHz": 5.98, "highest_NQR_line_MHz": 2.99}}}, "ground_state": {"method": "r²SCAN+rVV10", "program": "dft", "energy_above_hull_meV_per_atom": 20, "magnetic_order": "none"}, "notes_on_the_results": {"notes": ["By Löwdin's projections, Bi's p orbital along the axis of Vzz holds 0.68 electrons, and the two across it 0.55 each on average. These counts move charge from anions to cations, so they compare only between sites with like neighbours, and to about 0.03 electron. In our tests an imbalance of under 0.2 electron followed the gradient poorly.", "At La, Cu, O and S, a coarser mesh of k-points may change the gradient by up to a quarter, or by 0.04 × 10²¹ V/m² where it is small.", "Where the asymmetry is near 1, Vzz's sign and axis say little.", "The remaining notes are on the crystal's structure and ground state.", "The ground state's Fermi level lies about 0.3 eV below a gap of about 0.6 eV, with 1 hole between them for every 11 atoms."]}, "run_times": {"this_property": ["r²SCAN+rVV10 single point with electric field gradients, 2 runs (11 atoms, 800 eV cutoff): 25 s (675 k-points) and 35 s (1,024 k-points) on 16 vCPUs (AMD EPYC).", "r²SCAN+rVV10 single point (11 atoms, 675 k-points): 11 s on 16 vCPUs (AMD EPYC).", "Together these used 19 vCPU-minutes."]}}